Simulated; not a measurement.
{"formula": "PaUSb4", "space_group": "P4mm", "property": "relaxed structure and formation energy", "method": {"name": "r²SCAN+rVV10", "program": "dft", "known_error": "On compounds of Pa to Cm in our tests, with or without rVV10, it missed over 50 measured formation enthalpies by 0.07 to 0.08 eV per atom and 147 volumes by 2.2% on average. Its competing phases and elements may have used any of our builds. Put on one zero, their energies agreed within 0.13 meV per atom in nine of ten, but about one magnetic run in fifty ended in another state."}, "notes": ["A learned potential took the relaxation's first steps, and DFT finished it. No distortion of lower symmetry was looked for, except any that an order of spins or orbitals brings, so the crystal may be unstable against one.", "The values with spin–orbit coupling rest on a further run, with no atom moved and the spins started along c. All the others leave it out. With Pa to Cm we haven't tested the coupling's effect on the formation energy against measurement, and it can differ much between functionals and between programs.", "The hull is built from a list of measured and predicted phases of these elements, in the same method. Most of those were relaxed by a learned potential and then loosely by DFT, which in a few left the potential's cell as it was.", "In our tests the cohesive energies of Th to Cm missed by up to 1 eV per atom.", "The states at the Fermi level are averaged over about 0.1 eV.", "A label such as Sb1 counts that element's sites, in the structure's order.", "The formation energy is relative to tetragonal Pa, α-U and rhombohedral Sb.", "Our list of phases has no other structure of this formula, so none was compared.", "Few compounds of Pa have been made, so a missing competing phase is likelier than usual.", "A partly filled 5f shell has several states in r²SCAN, and a calculation can end in one that is up to 0.1 eV per atom above the lowest, with another gap and another ranking of the magnetic orders. In our tests, r²SCAN's volumes for metals with moments on uranium ran from 4% too small to 7% too large.", "The moments on uranium are the spins alone, without the orbital moment, which opposes the spin and is usually as large or larger. The real moments on uranium, and their order, may be quite different, and in many such metals they vanish.", "Protactinium and uranium have no stable isotopes, so this crystal is radioactive.", "DFT can miss strong correlation in the 5f bands of protactinium and uranium, so the real states at the Fermi level may be quite different.", "r²SCAN+rVV10 can give a metal moments that are too large, or that the real one lacks, and can choose the wrong order."], "caution": "Some of these results are doubtful; see the notes after them.", "values": {"formation_energy_eV_per_atom": -0.582, "energy_above_hull_meV_per_atom": 0, "cohesive_energy_eV_per_atom": 4.59, "band_gap_eV": 0.0, "states_at_fermi_level_per_eV_per_atom": 0.69, "unenhanced_sommerfeld_coefficient_mJ_per_K2_per_mol_of_atoms": 1.63, "density_g_per_cm3": 9.68, "volume_Å3_per_atom": 27.34, "magnetic_order": "ferrimagnetic", "kind_of_order_is_decided_in_this_method": false, "formation_energy_with_spin_orbit_eV_per_atom": -0.602, "band_gap_with_spin_orbit_eV": 0.0, "states_at_fermi_level_with_spin_orbit_per_eV_per_atom": 0.83, "dimensions_of_bonding": 3, "is_polar": true, "nearest_neighbours_Å": {"Sb–Sb": 3.05, "Pa–Sb": 3.14, "U–Sb": 3.15}, "neighbours": {"Pa": "9 Sb (5 at 3.14 and 4 at 3.23 Å)", "U": "9 Sb (4 at 3.15, 1 at 3.20 and 4 at 3.29 Å)", "Sb1": "1 Pa at 3.14 Å and 4 U at 3.15 Å", "Sb2": "4 Pa at 3.14 Å and 1 U at 3.20 Å", "Sb3": "4 Sb at 3.05 Å, 2 Pa at 3.23 Å and 2 U at 3.29 Å"}, "lowest_mixture_of_other_formulas": [{"formula": "PaSb2", "space_group": "P4/nmm", "share_of_atoms": 0.5, "formation_energy_eV_per_atom": -0.632, "structure_is_from": "the Materials Project"}, {"formula": "USb2", "space_group": "P4/nmm", "share_of_atoms": 0.5, "formation_energy_eV_per_atom": -0.524, "structure_is_from": "the Materials Project"}], "energy_above_that_mixture_meV_per_atom": -5}, "structure": {"cell": {"a": 4.316, "c": 8.807}, "sites": [["Pa", "1a", 0, 0, 0], ["U", "1b", 0.5, 0.5, 0.4446], ["Sb", "1a", 0, 0, 0.3566], ["Sb", "1b", 0.5, 0.5, 0.0814], ["Sb", "2c", 0.5, 0, 0.7265]], "relaxed_in": "r²SCAN+rVV10", "before_relaxation": {"source": "a guess, made by putting other elements into another crystal's structure, and relaxing or resizing it with learned potentials", "space_group": "P4mm", "cell": {"a": 4.342, "c": 8.835}, "sites": [["Pa", "1a", 0, 0, 0], ["U", "1b", 0.5, 0.5, 0.445], ["Sb", "1a", 0, 0, 0.3581], ["Sb", "1b", 0.5, 0.5, 0.0817], ["Sb", "2c", 0.5, 0, 0.727]]}}, "notes_on_the_results": {"notes": ["The relaxed crystal is itself among the listed phases, one built by analogy with a form of ThUSb₄.", "The magnetic order is undecided, since the lowest states are too close to rank with confidence.", "In its magnetic order, a distortion strains the crystal by up to 0.4% and shifts atoms by up to 0.01 Å, which is averaged out in the structure that is given."]}, "run_times": {"relaxation_and_ground_state": ["The learned potential PET-OMat, first guess at the structure, which DFT may not use (6 atoms): 8 s on 4 vCPUs (Intel Xeon).", "r²SCAN+rVV10 single point, 8 runs (6 atoms): from 15 s (64 k-points, spin-polarised) to 62 s (512 k-points, spin-polarised) on 4 vCPUs, summing to 4.2 min.", "r²SCAN+rVV10 single point (12 atoms, 196 k-points, spin-polarised, light settings): 62 s on 16 vCPUs (Intel Xeon).", "r²SCAN+rVV10 relaxation, 6 runs (spin-polarised): from 2.4 min (6 atoms, 512 k-points, 4 steps) to 11 min (12 atoms, 256 k-points, 5 steps) on 16 vCPUs, summing to 41 min.", "r²SCAN+rVV10 single point, 7 runs (spin-polarised): from 22 s (12 atoms, 150 k-points, light settings) to 3.2 min (24 atoms, 128 k-points, light settings) on 16 vCPUs, summing to 11 min.", "r²SCAN+rVV10 single point with band energies, 3 runs (12 atoms, 256 k-points, bands at 137 k-points, spin-polarised): 3.1 to 7.2 min each on 16 vCPUs, summing to 17 min.", "r²SCAN+rVV10 single point with density of states (12 atoms, 64 k-points, 512-point k-mesh for the density of states, spin-polarised): 2.4 min on 16 vCPUs (Intel Xeon).", "r²SCAN+rVV10+SOC single point with density of states (12 atoms, 64 k-points, 512-point k-mesh for the density of states): 17 min on 16 vCPUs (Intel Xeon).", "Together these used 24 vCPU-hours."]}}